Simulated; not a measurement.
{"step": "Si3H8* → SiH3SiHSiH3* + H*", "face": "IrSi(011)", "about": "Part of a network of reactions for the thermal atomic layer deposition of IrSi on itself. The slab was cut from the crystal at rev-vdW-DF2's lattice (a = 5.556, b = 3.295, c = 6.265 Å), and is 7.4 Å thick, with its lowest 50% of atoms held and Si outermost. In rev-vdW-DF2 it had the lowest surface energy, by only 1 to 3%, of 38 endings of 9 low-index faces that aren't polar, each in its smallest cell, at chemical potentials midway between those of the film's equilibria with its two neighbouring solids. In rev-vdW-DF2's tests of this slab with Cl, CO and an adatom, a finer k-mesh than the energies' moved an energy of adsorption by up to 0.03 eV (1.6%), and more held layers by 0.07 eV (4.1%), where the percentages are of those energies' mean size.", "method": "Plane-wave PAW DFT in our DFT code. rev-vdW-DF2 made the structures and vibrations, from starts that learned potentials proposed, and r²SCAN+rVV10, optB88-vdW and RPBE are single points on those structures. optB88-vdW is close kin to rev-vdW-DF2, so their agreement shows little, and RPBE has no dispersion, so it binds large fragments too weakly. A star marks what is adsorbed. Each fragment is alone in its cell on a clean face, where a film that grows is crowded and rough. Energies are electronic, with no zero-point energy unless they say so. The slab is Ir48Si48, with its lowest 48 atoms held, in a cell of 1.57 nm² by 25 Å, with a dipole correction. Its k-mesh is 2×2 shifted for structures and 2×2 shifted for energies, which are extrapolated from a Gaussian smearing of 0.2 eV. Each energy had a search for lower electronic states. rev-vdW-DF2's also tested for a magnet, and the other methods have spin only where it found one. Wavenumbers are with the slab held still, so by the reduced mass the stretch of a bond to one of its atoms is too low, by up to about half where that atom is much the lighter. Reactants and products are each at their lowest found, and apart, from runs that aren't among those timed here. For a metal complex that any cycle doses, a whole silane, H2, O2, O3 and N2O, that is only among the forms in which it lands from the gas. Free molecules and solids were relaxed in rev-vdW-DF2 too, in cells and meshes of their own, and each method has one cutoff for them and the slab. Atoms count as bonded within 1.22 times the sum of their covalent radii plus 0.1 Å, and hollows of different stacking aren't told apart.", "search": "The learned potential PET-MAD began 18 scans and 40 guesses with the bonds half made, and refined the lowest, which it also tried at 24 other places. Another learned potential climbed from 32 copies of the lowest tops. DFT tried 2 of the lowest paths, and a lower one may exist. Moves between sites and conformers are taken to be faster than the step. One calculator jumped between all these structures, which is the likely cause of any warning on its trajectory's energy.", "known_errors": ["Against 15 barriers of small molecules on Ru, Rh, Ir and NiAl, derived from measurements (three are those of functionals that match molecular beams, one of them RPBE), the mean absolute error was 0.41 eV (46% of the mean size) in rev-vdW-DF2, 0.50 (55%) in r²SCAN+rVV10, 0.35 (39%) in optB88-vdW and 0.16 (18%) in RPBE. On average rev-vdW-DF2 put the 7 from the gas 0.56 eV (77%) too low, the 5 splittings on the surface 0.29 eV (31%) too low and the 3 recombinations 0.28 eV (22%) too high. In rev-vdW-DF2, 29 differences between them of over 0.2 eV (0.87 on average) were 58% off, and 86% had the right sign. So rev-vdW-DF2 missed our pass mark (0.2 eV and 25%, with differences under 50% off and 85% right in sign). RPBE met it. Trends between faces are barely tested. No measured case had a halogen, a precursor or a large ligand, or was on Mo or a silicide.", "A random 162 steps were searched again on PET-MAD alone, about three times as hard and from another seed. In rev-vdW-DF2 its top was over 0.1 eV lower (about 14% of a typical barrier) in 24, and that much higher in 11. Only 10 of the lower ones were converged saddles that lead to the products, and those were at most 0.5 eV lower.", "As a test of the program alone, VASP made r²SCAN+rVV10 single points on the same structures for 1099 steps of smaller fragments without spin. Its barriers differed from our DFT code's by a mean 0.004 eV (0.6% of their mean size), and by at most 0.03."], "outcome": "In DFT a rough band between a minimum of the reactants and one of the products showed no saddle above both, so the top is the highest minimum on it.", "top_above_the_reactants_eV": {"rev-vdW-DF2": -0.02, "r²SCAN+rVV10": -0.02, "optB88-vdW": -0.01, "RPBE": -0.04, "range": "0.03 eV, of values near zero (0.01 eV without RPBE)"}, "top_above_the_free_molecule_eV": {"rev-vdW-DF2": -0.61, "r²SCAN+rVV10": -0.71, "optB88-vdW": -0.64, "RPBE": 0.38, "range": "1.09 eV, 186% of their mean size (0.10 eV without RPBE)", "signs": "differ, but only by RPBE's"}, "reaction_energy_eV": {"rev-vdW-DF2": -2.08, "r²SCAN+rVV10": -2.49, "optB88-vdW": -1.81, "RPBE": -1.89, "range": "0.68 eV, 33% of their mean size (0.68 eV without RPBE)", "signs": "agree"}, "rates": {"about": "By transition-state theory, at kT/h over the highest in free energy of the top and the two sides, with no tunnelling, diffusion or count of equivalent paths. Where two fragments meet, a constant is per site, and is to be multiplied by both coverages. The adsorbate's atoms vibrate harmonically on a rigid slab, with imaginary modes and those under 50 cm⁻¹ raised to that, which understates the entropy of what is loosely bound.", "°C": [200, 300, 400], "forward": "In every method its free energy only falls, so it's at the theory's ceiling of kT/h, about 1e13 per s.", "backward": {"rev-vdW-DF2_zero_point_change_to_the_top_eV": -0.04, "rev-vdW-DF2_prefactor_over_the_top_at_300_°C_per_s": "4.1e+14", "log10_rate_constant_per_s": {"rev-vdW-DF2": [-7.4, -3.4, -0.6], "r²SCAN+rVV10": [-11.7, -7.0, -3.7], "optB88-vdW": [-4.5, -1.1, 1.4], "RPBE": [-5.3, -1.7, 0.8], "range": [7.2, 5.9, 5.1], "range_without_RPBE": [7.2, 5.9, 5.1]}}, "from_the_gas": {"about": "Of an ideal gas that is trapped at every collision, and then either leaves or takes this step, on 15 sites a nm².", "collisions_per_site_and_s_at_10_Pa": [8400.0, 7600.0, 7000.0], "log10_chance_per_collision": {"rev-vdW-DF2": [0.0, 0.0, -0.1], "r²SCAN+rVV10": [0.0, 0.0, 0.0], "optB88-vdW": [0.0, 0.0, 0.0], "RPBE": [-8.6, -7.6, -6.9], "range": [8.6, 7.6, 6.9], "range_without_RPBE": [0.0, 0.0, 0.1]}}}, "in_rev-vdW-DF2": {"apart": {"Si3H8*": "H to 1 Ir", "H*": "H to 1 Ir", "SiH3SiHSiH3*": "Si to 1 Ir and 1 Si; H to 1 Si; Si to 2 Ir and 1 Si"}, "along_the_path": {"before": {"eV_against_the_top_on_the_structures_mesh": 0.0, "parting_Si5–H6_Å": 1.56, "bonded": "H to 1 Ir"}, "top": {"eV_against_the_top_on_the_structures_mesh": 0.0, "parting_Si5–H6_Å": 1.56, "bonded": "H to 1 Ir"}, "after": {"eV_against_the_top_on_the_structures_mesh": -0.64, "parting_Si5–H6_Å": 2.27, "bonded": "H to 1 Si (×2); Si to 1 Ir; H to 2 Ir"}}, "at_the_top": {"bonds_to_the_slab_Å": {"H6–Ir(s)": [1.9]}, "own_bonds_Å": {"Si1–H2": 1.5, "Si1–H3": 1.49, "Si1–H4": 1.5, "Si1–Si5": 2.35, "Si5–H6": 1.56, "Si5–H7": 1.5, "Si5–Si8": 2.35, "Si8–H9": 1.49, "Si8–H10": 1.53, "Si8–H11": 1.49}, "bader_charge_e": 0.03, "bader_charges_e": {"Si1": 1.99, "Si5": 1.18, "Si8": 1.85}, "work_function_eV": {"clean": 4.95, "with_it": 4.52}, "d_band_centre_of_the_bonded_atoms_when_clean_eV": -2.14, "largest_move_of_a_slab_atom_Å": 0.13, "wavenumbers_cm-1": "37 44 57 63 85 109 130 186 192 301 373 416 432 462 499 530 662 705 778 826 846 866 884 899 905 1718 1869 2119 2129 2129 2144 2147 2166", "structure_Å": "Si1 0.00 0.00 3.19; H2 -0.06 -0.23 4.67; H3 -0.46 -1.23 2.48; H4 -0.90 1.15 2.85; Si5 2.25 0.45 2.67; H6 2.35 0.87 1.17; H7 2.76 1.63 3.44; Si8 3.52 -1.45 3.19; H9 2.68 -2.67 3.38; H10 4.43 -1.76 2.00; H11 4.41 -1.25 4.37; Ir(s) 3.30 0.74 -0.47"}}, "notes": ["Si3H8* is taken as it lands from the gas, with no full bond from its Si to the slab. A form with one may be much lower, and may be the one in which it lands on another face.", "Another path has a saddle in rev-vdW-DF2, at +0.37 eV from this top.", "In RPBE the reactant lies above the free molecule at this structure, so that method's rates here mean little.", "In RPBE the top lies below the reactants or the products, so the barrier is only the rise to the higher of those."], "doubts": ["Some of these results are doubtful; see the notes after them."], "notes_on_the_results": {"doubts": ["On PET-MAD the molecule broke as it landed in 49 of 112 tries, so it probably also has a faster way to split than this one."]}, "run_times": ["a search for a fragment's poses with the learned potential PET-MAD (107 atoms): 722 s on 16 vCPUs (AMD EPYC).", "a search for a step's saddles with the learned potential PET-MAD (107 atoms): 1,189 s on 16 vCPUs (AMD EPYC).", "rev-vdW-DF2 search for a saddle and its ends in our DFT code, with the learned potential PET-MAD choosing the steps, 2 runs (107 atoms): 299 to 1,601 s each on 16 vCPUs (AMD EPYC).", "rev-vdW-DF2 relaxation of a slab in our DFT code (96 atoms): 55 s on 16 vCPUs (AMD EPYC).", "rev-vdW-DF2 single point on a slab in our DFT code, with a search for lower electronic states, 3 runs (96 to 107 atoms): 29 to 411 s each on 16 vCPUs (AMD EPYC).", "r²SCAN+rVV10 single point on a slab in our DFT code, with a search for lower electronic states, 2 runs (96 to 107 atoms): 116 to 205 s each on 16 vCPUs (AMD EPYC).", "optB88-vdW single point on a slab in our DFT code, with a search for lower electronic states, 2 runs (96 to 107 atoms): 31 to 40 s each on 16 vCPUs (AMD EPYC).", "RPBE single point on a slab in our DFT code, with a search for lower electronic states, 2 runs (96 to 107 atoms): 21 to 26 s each on 16 vCPUs (AMD EPYC).", "searches for saddles and their ends with a learned potential, and not DFT (107 atoms): 21 s on one shared H100.", "rev-vdW-DF2 force constants of an adsorbate by finite differences in our DFT code, 2 runs (107 atoms): 435 to 739 s each on 16 vCPUs (AMD EPYC)."]}